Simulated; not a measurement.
{"title": "Be dissolved in Nb", "series": ["Be in elemental metals, between the sites", "Be in elemental metals, on the host's site", "Guests in Nb, between the sites", "Guests in Nb, on the host's site"], "method": "Plane-wave PAW DFT in our DFT code, in a neutral periodic cell of the ideal crystal, of fixed size, at 0 K, with no zero-point energy or spin–orbit coupling. The learned potential PET-OMat-S 1.0 proposed starting structures, and gives none of the values. r²SCAN relaxed them with quicker settings: a 2×2×2 k-mesh, a smearing of 0.2 eV, coarser grids, larger cores for a host's late metals, and plane waves that fade out around 390 eV. r²SCAN's energies are single points at those structures, on a 5×5×5 mesh (interpolated from a coarser one) with that cutoff at 390 eV and a search for lower electronic and magnetic states, and are extrapolated from a smearing of 0.1 eV to none. PBEsol, RPBE and optB86b-vdW gave single points on the coarse mesh, with spin only where r²SCAN has moments and with those structures stretched to each one's own lattice, and take r²SCAN's correction for the mesh.", "definitions": "A solution energy is that of putting one guest atom in the crystal, and is positive where that costs energy. The guest comes from hexagonal close-packed Be. A removed host atom joins the host. A relaxation volume is by how much the defect would swell a free crystal, from the cell's pressure. The strain energy is roughly what that swelling would take off the solution energy, and hasn't been taken off. A route's highest saddle includes the making of any vacancy, and so is its activation energy in equilibrium, along its easiest direction. Routes and sites that aren't listed aren't compared, and may be lower.", "known_errors": "These solution energies haven't been checked against measurements. Fast diffusers' activation energies in Ti and Zr were on average 24% off the measured ones. That misses our mark for the values. In metals, solutes' activation energies by vacancies were on average 6% off the measured ones, and their differences 74%. That misses our mark for the differences. In tests, a final mesh 1.6 times as dense moved 9 solution energies by 0.03 eV on average (0.9% of their size, and 0.06 eV at most). Cells of twice the size moved 15 solution energies by 0.05 eV on average (1.4% of their size, and 0.19 eV at most). VASP in our DFT code's place moved 9 solution energies by 0.01 eV on average (0.3% of their size, and 0.03 eV at most).", "host": {"name": "Nb", "structure": "body-centred cubic", "space_group": "Im-3m (229)", "r²SCAN lattice constants, Å": [3.304, 3.304, 3.304], "r²SCAN bulk modulus, GPa": 175, "supercell": "108 sites, at least 14.02 Å from their images"}, "sites": {"on the Nb site": {"solution energy, eV": {"r²SCAN": 0.61, "PBEsol": 0.66, "RPBE": 0.62, "optB86b-vdW": 0.66}, "agreement": "r²SCAN, PBEsol, RPBE and optB86b-vdW put it from 0.61 to 0.66 eV, a spread of 8% of r²SCAN's value.", "in r²SCAN": {"guest's nearest atoms' distances, Å": {"Nb": [2.81, 2.81, 2.81, 2.81, 2.81, 2.82, 2.83, 2.83, 3.27, 3.27, 3.27, 3.27, 3.27, 3.27]}, "guest's Bader charge, e": -0.13, "guest's Bader volume, Å³": 11.5, "guest's moment, μB": 0.0, "relaxation volume, Å³": -7.2, "those distances in the perfect crystal, Å": {"Nb": [2.86, 2.86, 2.86, 2.86, 2.86, 2.86, 2.86, 2.86, 3.3, 3.3, 3.3, 3.3, 3.3, 3.3]}, "guest's distance from the site, Å": 0.0, "largest move of a host atom, Å": 0.05, "strain energy of the fixed cell, eV": 0.01, "atoms around the guest (x y z from it, Å)": "Nb -1.63 -1.62 1.62; Nb 1.62 1.62 1.62; Nb 1.62 -1.63 -1.63; Nb 1.62 1.62 -1.63; Nb -1.62 1.63 1.62; Nb -1.63 -1.62 -1.63; Nb 1.63 -1.63 1.63; Nb -1.63 1.63 -1.63; Nb 3.27 0.00 0.00; Nb 0.00 -3.27 0.00; Nb 0.00 0.00 3.27; Nb -3.27 0.01 0.00; Nb 0.00 3.27 -0.01; Nb 0.00 0.00 -3.27"}}, "added, as an interstitial": {"solution energy, eV": {"r²SCAN": 2.02, "PBEsol": 2.25, "RPBE": 2.02, "optB86b-vdW": 2.17}, "agreement": "r²SCAN, PBEsol, RPBE and optB86b-vdW put it from 2.02 to 2.25 eV, a spread of 11% of r²SCAN's value.", "in r²SCAN": {"form": "The guest lies off the sites, 1.65 Å from the nearest.", "guest's nearest atoms' distances, Å": {"Nb": [2.21, 2.21, 2.38, 2.38, 2.38, 2.39]}, "guest's Bader charge, e": 0.05, "guest's Bader volume, Å³": 7.5, "guest's moment, μB": 0.0, "relaxation volume, Å³": 13.1, "atoms around the guest (x y z from it, Å)": "Nb 2.21 0.01 0.00; Nb -2.21 0.00 0.01; Nb -0.01 1.69 -1.68; Nb 0.00 -1.69 -1.68; Nb 0.00 -1.68 1.69; Nb 0.00 1.69 1.69; Nb 1.65 0.00 -3.26; Nb 1.65 3.26 0.00", "strain energy of the fixed cell, eV": 0.05}}}, "compared": {"lowest of these sites": {"r²SCAN": "Nb site", "PBEsol": "Nb site", "RPBE": "Nb site", "optB86b-vdW": "Nb site"}, "each route's highest saddle over the guest on its lowest site, eV": {"as an interstitial": {"r²SCAN": 1.62, "PBEsol": 1.84, "RPBE": 1.65, "optB86b-vdW": 1.77}, "by vacancies": {"r²SCAN": 3.41, "PBEsol": 3.4, "RPBE": 3.12, "optB86b-vdW": 3.3}}, "lowest of these routes": {"r²SCAN": "as an interstitial", "PBEsol": "as an interstitial", "RPBE": "as an interstitial", "optB86b-vdW": "as an interstitial"}}, "run_times": ["r²SCAN relaxation of the perfect supercell, in our DFT code (108 atoms): 98 s on 16 vCPUs (AMD EPYC).", "r²SCAN single points at the full cutoff, on the fine mesh with a search for lower electronic states, and on the coarse mesh, in our DFT code (108 atoms): 810 s on 16 vCPUs (AMD EPYC).", "single points in PBEsol, RPBE, optB86b-vdW, in our DFT code (108 atoms): 197 s on 8 vCPUs (AMD EPYC).", "relaxations of a reference crystal or molecule in each functional, in our DFT code, 4 runs (1 to 2 atoms): 5 to 12 s each on 8 vCPUs (AMD EPYC).", "a search for single sites' forms with the learned potential PET-OMat-S 1.0, which only proposes structures (108 atoms): 52 s on 4 vCPUs (Intel Xeon).", "r²SCAN relaxations of one site, in our DFT code (108 atoms): 168 s on 8 vCPUs (AMD EPYC 9755).", "r²SCAN single points at the full cutoff, on the fine mesh with a search for lower electronic states, and on the coarse mesh, in our DFT code, 5 runs (108 to 109 atoms): 34 to 36 s each on one H100.", "single points in PBEsol, RPBE, optB86b-vdW, in our DFT code, 2 runs (108 to 109 atoms): 17 to 29 s each on one H100.", "a search for forms and paths with the learned potential PET-OMat-S 1.0, which only proposes structures (109 atoms): 583 s on 8 vCPUs (AMD EPYC).", "a stretch of the search for the lowest path, which is many r²SCAN relaxations and elastic bands, in our DFT code (109 atoms): 111 s on one H100."]}